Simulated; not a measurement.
{"formula": "Cs2Zn(SO4)2·6H2O", "space_group": "P2_1/c", "property": "spin–orbit splittings at the band edges", "method": {"name": "r²SCAN with spin–orbit coupling", "program": "dft", "known_error": "In our tests on 11 semiconductors with no atom heavier than tellurium, r²SCAN's split-off energies were typically 5% under the measured ones (in Carrier and Wei, arXiv:cond-mat/0403409), while its gaps are usually too narrow, and its spin splittings have had only one test against measurement (Sakano et al., arXiv:1205.3005)."}, "notes": ["The bands, and so the gap, were made self-consistent with spin–orbit coupling, with no atom moved.", "The crystal has an inversion, which with time reversal keeps every level twofold, so no band's spins are split.", "Coordinates of k are in the reciprocal axes of the conventional cell.", "The remaining notes are on the crystal's structure and ground state.", "The gap in r²SCAN is typically 20 to 30% too narrow, by our tests."], "values": {"r²SCAN_gap_without_the_coupling_eV": 5.56, "r²SCAN_gap_with_the_coupling_eV": 5.56, "valence_top_at": "near k = (0.33, 0, −0.33)", "conduction_bottom_at": "Γ", "valence_spin_splitting_meV": 0, "valence_spin_splitting_coefficient_α_eV_Å": 0, "conduction_spin_splitting_meV": 0, "conduction_spin_splitting_coefficient_α_eV_Å": 0}, "structure": {"cell": {"a": 6.37, "b": 12.784, "c": 9.281, "beta": 106.84}, "sites": [["Cs", "4e", 0.355, 0.1449, 0.6291], ["Zn", "2a", 0, 0, 0], ["H", "4e", 0.0163, 0.6826, 0.6529], ["H", "4e", 0.0741, 0.5962, 0.7773], ["H", "4e", 0.0875, 0.1294, 0.2354], ["H", "4e", 0.3176, 0.0991, 0.2092], ["H", "4e", 0.3083, 0.6392, 0.5235], ["H", "4e", 0.3329, 0.5603, 0.4026], ["S", "4e", 0.2588, 0.6455, 0.1047], ["O", "4e", 0.0105, 0.1089, 0.8278], ["O", "4e", 0.0579, 0.6817, 0.1413], ["O", "4e", 0.1615, 0.1127, 0.1593], ["O", "4e", 0.1995, 0.5788, 0.9689], ["O", "4e", 0.294, 0.5644, 0.4972], ["O", "4e", 0.3865, 0.7373, 0.0811], ["O", "4e", 0.3972, 0.5833, 0.2331]], "relaxed_in": "r²SCAN", "starting_structure": "a measured one from the Crystallography Open Database"}, "ground_state": {"method": "r²SCAN", "program": "dft", "energy_above_hull_meV_per_atom": 0, "magnetic_order": "none"}, "notes_on_the_results": {"notes": ["Without the coupling, neither edge is a threefold level that lies clear of the other bands, so no split-off energy is given."]}, "run_times": {"this_property": ["r²SCAN+SOC single point with band energies (62 atoms, 12 k-points, with a search for the band edges over many further k-points): 35 s on 16 vCPUs (AMD EPYC)."]}}